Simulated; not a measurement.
{"formula": "Rb2Pu2TiS6", "space_group": "C2/m", "property": "electric field gradients and quadrupole couplings", "method": {"name": "r²SCAN+rVV10", "program": "dft", "known_error": "In our tests on 74 crystals, none a known magnet or with a U, 83 quadrupole couplings lay typically 10% from the measured ones, but small ones can be far off, and in four salts with nearly degenerate d orbitals Fe's Mössbauer splittings were mostly 1.6 to 3 times too large."}, "notes": ["The gradients are for atoms at rest. Vzz is the tensor's principal value of largest size. A coupling is the size of eQVzz/h, for the isotope's tabulated quadrupole moment Q (Stone, IAEA, INDC(NDS)-0833, 2021). A site's number counts its element's sites in the structure's order.", "Spin–orbit coupling is left out, which can move the gradients at and beside Pu. In our tests it moved some heavy elements' by next to nothing, and Bi's in Bi₂Se₃ by over half.", "The gradients are those of the magnetic state, whose order, uneven filling of the orbitals or slight distortion can give a site a gradient or an asymmetry that the structure's symmetry forbids. Where it makes a site's atoms differ, the largest is given. An NQR line leaves out the hyperfine field of that order, which would split it.", "The remaining notes are on the crystal's structure and ground state.", "A partly filled 5f shell has several states in r²SCAN, and a calculation can end in one that is up to 0.1 eV per atom above the lowest, with another gap and another ranking of the magnetic orders.", "r²SCAN puts the filled 5f levels of plutonium too high and the empty ones too low, so the real gap may be much wider than r²SCAN's.", "The ground state's two gaps alone don't show whether spin–orbit coupling has inverted the bands.", "r²SCAN+rVV10 can choose the wrong magnetic order, or give one to a crystal that really has none."], "caution": "The crystal's structure or ground state is in some doubt; see the notes after the results.", "structure": {"cell": {"a": 6.865, "b": 11.608, "c": 8.04, "beta": 107}, "sites": [["Rb", "4g", 0, 0.1725, 0], ["Pu", "4h", 0, 0.3331, 0.5], ["Ti", "2c", 0, 0, 0.5], ["S", "4i", 0.2356, 0, 0.3174], ["S", "8j", 0.217, 0.1512, 0.6855]], "relaxed_in": "r²SCAN+rVV10", "starting_structure": "a calculated one from the Alexandria database"}, "values": {"sites": {"Rb": {"Vzz_1e21_V_per_m2": -6.01, "asymmetry": 0.2, "isotope": "87Rb", "quadrupole_coupling_size_MHz": 19.4, "highest_NQR_line_MHz": 9.76}, "Pu": {"Vzz_1e21_V_per_m2": null}, "Ti": {"Vzz_1e21_V_per_m2": 0.96, "asymmetry": 0.69, "Vzz_axis": "along b", "isotope": "49Ti", "quadrupole_coupling_size_MHz": 5.75, "highest_NQR_line_MHz": 1.17}, "S1": {"Vzz_1e21_V_per_m2": 2.56, "asymmetry": 0.18, "isotope": "33S", "quadrupole_coupling_size_MHz": 4.3, "highest_NQR_line_MHz": 2.16}, "S2": {"Vzz_1e21_V_per_m2": 3.18, "asymmetry": 0.31, "isotope": "33S", "quadrupole_coupling_size_MHz": 5.34, "highest_NQR_line_MHz": 2.72}}}, "ground_state": {"method": "r²SCAN+rVV10", "program": "dft", "energy_above_hull_meV_per_atom": 59, "magnetic_order": "ferromagnetic", "kind_of_order_is_decided_in_this_method": false}, "notes_on_the_results": {"notes": ["In 10²¹ V/m², Vzz comes out as +21.1 (asymmetry 0.12) at Pu. That isn't given as a value, since the f shell may be partly filled, and this calculation can't be relied on for which of its orbitals are filled.", "The remaining notes are on the crystal's structure and ground state.", "The ground state's moments on plutonium are the spins alone, without the orbital moments that spin–orbit coupling brings. The real moments on plutonium, and their order, may be quite different, or they may vanish.", "The magnetic order is undecided, since the lowest states are too close to rank with confidence."]}, "run_times": {"this_property": ["r²SCAN+rVV10 single point with electric field gradients, 2 runs (11 atoms, spin-polarised): 1.9 min (294 k-points) and 4.0 min (700 k-points) on 16 vCPUs (Intel Xeon)."]}}